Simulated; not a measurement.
{"formula": "TaCrP4", "space_group": "Cm", "property": "magnetic moments under pressure", "method": {"name": "r²SCAN, from cells of slightly less and more volume with the shape and atoms relaxed, at 0 K", "program": "dft", "known_error": "In our tests of r²SCAN on three strongly magnetic metals, the net moment's fall with pressure was within 12% of the measured one in two of them, but three times too small in YFe₂, and in 29 crystals whose d ln m/d ln V was 1 or more, another meta-GGA found no magnetic order in half, and typically differed by a factor of two in the rest."}, "notes": ["The values leave out spin–orbit coupling.", "The remaining notes are on the crystal's structure and ground state.", "r²SCAN puts the magnetic metals Cr, Fe and Co too low in energy beside many of their compounds, so one that has been made can seem unstable, most of all where that element is among its competing phases.", "r²SCAN can give a metal moments that are too large, or that the real one lacks, and can choose the wrong order."], "caution": "The crystal's structure or ground state is in some doubt; see the notes after the results.", "values": {"log_moment_slope_with_log_volume": 4.72, "hydrostatic_bulk_modulus_GPa": 131}, "structure": {"cell": {"a": 8.54, "b": 3.241, "c": 7.303, "beta": 119.45}, "sites": [["Ta", "2a", 0, 0, 0], ["Cr", "2a", 0.3192, 0, 0.4042], ["P", "2a", 0.0097, 0, 0.6548], ["P", "2a", 0.2896, 0, 0.7139], ["P", "2a", 0.5634, 0, 0.3045], ["P", "2a", 0.7624, 0, 0.1138]], "relaxed_in": "r²SCAN", "starting_structure": "a calculated one from the Open Quantum Materials Database"}, "ground_state": {"method": "r²SCAN", "program": "dft", "energy_above_hull_meV_per_atom": 112, "magnetic_order": "antiferromagnetic"}, "notes_on_the_results": {"notes": ["With 2% less and more volume (steps of 0.02 in ln V), and the shape and atoms relaxed, in the same magnetic order, the pressure changes by +2.75 and −2.49 GPa, which is a bulk modulus of 131 GPa. Each 1% of volume changes a by 0.31%, b by 0.46% and c by 0.26%, and the angles too.", "The integral of the spin density's size, which is 0.35 μB per atom, changes by −9.46% when squeezed and by +9.42% when stretched, so d ln m/d ln V is 4.72.", "The remaining notes are on the crystal's structure and ground state.", "In its magnetic order, a distortion shifts atoms by up to 0.07 Å, which is averaged out in the structure that is given."]}, "run_times": {"this_property": ["r²SCAN relaxation in a fixed cell, 9 runs (24 atoms, 280 k-points, spin-polarised): from 3.2 min to 8.2 min (both of those: 6 steps) on 16 vCPUs, summing to 47 min."]}}